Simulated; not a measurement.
{"formula": "Pd2BiSb", "space_group": "Pbcm", "property": "optical response and colour of a metal", "method": {"name": "r²SCAN", "program": "dft", "known_error": "In our tests on 21 metals, its reflectance near 633 nm missed the measured one by 4 percentage points in the median, but by 19 to 28 in copper, TiN and AuAl₂, and in an earlier test by 38 in VN."}, "notes": ["The spectrum is that of independent particles, without local fields or spin–orbit coupling. The free electrons' damping isn't calculated, but taken as 0.1 eV. The transitions between bands are smeared by 0.1 eV, and their lifetimes, which would smooth peaks and dips, are left out.", "A reflectance is a flat surface's at normal incidence, and the colour is that of its mirror reflection in daylight. They and ε are means over polarisations. The film is free-standing and has that mean ε, and the sunlight is AM1.5G. The sphere is far smaller than the wavelength, and a value for a range is a mean over photon energy.", "The lowest plasmon is taken as the first energy at which ε₁ rises through zero with an ε₂ under 2, or under 5 if that zero is sharp. The strongest peak of energy loss can lie far higher. Over 8 eV ε₁ often grazes zero, so the plasmon can be many eV wide, and another zero could have counted. Its energy hasn't been tested against measurement."], "values": {"unscreened_plasma_energy_of_free_electrons_eV": 5.64, "least_unscreened_plasma_energy_over_polarisations_eV": 5.49, "polarisation_of_plasmon_and_onset": "none, as they are those of the mean ε", "lowest_plasmon_eV": 14.39, "interband_onset_eV": null, "reflectance_percent": {"450 nm": 59, "550 nm": 67, "633 nm": 74, "650 nm": 75}, "permittivity_at_633_nm": {"ε1": -16, "ε2": 14}, "interband_ε2": {"0.5 eV": 78, "0.75 eV": 61, "1 eV": 47, "1.25 eV": 36, "1.5 eV": 25, "2 eV": 13, "3 eV": 8.8, "5 eV": 5.7}, "plasmonic_quality_−ε1/ε2_at_633_nm": 1.1, "colour_CIELAB": {"L*": 86, "a*": 1, "b*": 7, "C*": 7}, "sunlight_absorbed_by_an_opaque_piece_percent": 27, "daylight_through_a_10_nm_film_percent": 29, "width_of_hyperbolic_range_eV": 0.0, "absorption_of_a_small_sphere_in_water_um2_per_um3": {"400 to 700 nm": 21, "700 to 1350 nm": 2.9}, "mean_interband_ε2_from_800_to_2500_nm": 47}, "structure": {"cell": {"a": 8.365, "b": 7.234, "c": 5.719}, "sites": [["Pd", "4c", 0.1089, 0.25, 0], ["Pd", "4c", 0.6426, 0.25, 0], ["Bi", "4d", 0.377, 0.0901, 0.25], ["Sb", "4d", 0.1253, 0.5755, 0.25]], "relaxed_in": "r²SCAN", "starting_structure": "a calculated one from the Alexandria database"}, "ground_state": {"method": "r²SCAN", "program": "dft", "energy_above_hull_meV_per_atom": 0, "magnetic_order": "none"}, "notes_on_the_results": {"notes": ["The free electrons' plasma energy is 5.64 eV (5.6 along a, 5.8 along b and 5.5 along c). With the transitions between bands, the lowest plasmon lies at 14.39 eV, where the mean ε₁ rises through zero and ε₂, with the free electrons' part, is 1.3.", "The mean ε₂ of the transitions between bands is already over 1 at 0.3 eV, the lowest energy that is looked at, so no onset is given. A clear window, in which it stays under 1 just above the plasmon, is looked for only where the plasmon lies under 5 eV.", "At 633 nm, depending on the polarisation, it reflects 76% along a, 77% along b and 69% along c, a contrast of 8 points.", "The absorption of a small sphere of it in water has no strong, clear peak between 0.5 and 5 eV, but rises to 79 μm² per μm³ by 5 eV. The sphere's plasmon needs ε₁ near −3.5 and a small ε₂."]}, "run_times": {"this_property": ["r²SCAN single point with independent-particle optics (16 atoms, 180 k-points, 90-point k-mesh for the optics, 272 bands, k·p interpolation between the k-points): 1.8 min on 16 vCPUs (AMD EPYC)."]}}